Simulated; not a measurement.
{"step": "Ta(NH2)Cl3* → Ta(NH2)Cl2* + Cl*", "face": "ε-TaN(10-11)", "about": "Part of a network of reactions for the thermal atomic layer deposition of TaN on itself. The slab was cut from the crystal at rev-vdW-DF2's lattice (a = 5.210, c = 2.913 Å), and is 9.2 Å thick, with its lowest 58% of atoms held and N outermost. In rev-vdW-DF2 it had the lowest surface energy of 12 endings with the film's own formula, of 4 low-index faces that aren't polar, each in its smallest cell. In rev-vdW-DF2's tests of this slab with Cl, CO and an adatom, a finer k-mesh than the energies' moved an energy of adsorption by up to 0.02 eV (0.7%), a wider cell (where the site was the same) by 0.006 eV (0.3%), and more held layers by 0.03 eV (1.1%), where the percentages are of those energies' mean size. Vibrations are taken on a rigid slab, so by the reduced mass the stretch of a bond to one of its N, other than H's, can be a quarter or more too low. The film is taken to be this form of the crystal, though it may grow in another, or be amorphous.", "method": "Plane-wave PAW DFT in our DFT code. rev-vdW-DF2 made the structures and vibrations, from starts that learned potentials proposed, and r²SCAN+rVV10, optB88-vdW and RPBE are single points on those structures. optB88-vdW is close kin to rev-vdW-DF2, so their agreement shows little, and RPBE has no dispersion, so it binds large fragments too weakly. A star marks what is adsorbed. Each fragment is alone in its cell on a clean face, where a film that grows is crowded and rough. Energies are electronic, with no zero-point energy unless they say so. The slab is Ta48N48, with its lowest 56 atoms held, in a cell of 1.12 nm² by 25 Å, with a dipole correction. Its k-mesh is 2×2 shifted for structures and 3×3 shifted for energies, which are extrapolated from a Gaussian smearing of 0.2 eV. Each energy had a search for lower electronic states. rev-vdW-DF2's also tested for a magnet, and the other methods have spin only where it found one. Wavenumbers are with the slab held still, so by the reduced mass the stretch of a bond to one of its atoms is too low, by up to about half where that atom is much the lighter. Reactants and products are each at their lowest found, and apart, from runs that aren't among those timed here. Atoms count as bonded within 1.22 times the sum of their covalent radii plus 0.1 Å, and hollows of different stacking aren't told apart.", "search": "The learned potential PET-MAD began 18 scans and 40 guesses with the bonds half made, and refined the lowest, which it also tried at 24 other places. Another learned potential climbed from 32 copies of the lowest tops. DFT tried 3 of the lowest paths, and a lower one may exist. Moves between sites and conformers are taken to be faster than the step. One calculator jumped between all these structures, which is the likely cause of any warning on its trajectory's energy.", "known_errors": ["Against 15 barriers of small molecules on Ru, Rh, Ir and NiAl, derived from measurements (three are those of functionals that match molecular beams, one of them RPBE), the mean absolute error was 0.41 eV (46% of the mean size) in rev-vdW-DF2, 0.50 (55%) in r²SCAN+rVV10, 0.35 (39%) in optB88-vdW and 0.16 (18%) in RPBE. On average rev-vdW-DF2 put the 7 from the gas 0.56 eV (77%) too low, the 5 splittings on the surface 0.29 eV (31%) too low and the 3 recombinations 0.28 eV (22%) too high. In rev-vdW-DF2, 29 differences between them of over 0.2 eV (0.87 on average) were 58% off, and 86% had the right sign. So rev-vdW-DF2 missed our pass mark (0.2 eV and 25%, with differences under 50% off and 85% right in sign). RPBE met it. Trends between faces are barely tested. No measured case had a halogen, a precursor or a large ligand, or was on Mo or a silicide.", "In all 26 whole reactions that were checked against tabulated enthalpies (of metal halides, carbonyls and RuO₄), all four methods put the way from the gaseous precursor to the film too far uphill, by a mean 1.6 to 1.9 eV a molecule (47% to 57% of the mean size). Their spread doesn't show this error, and how it's shared among the steps is unknown.", "A random 162 steps were searched again on PET-MAD alone, about three times as hard and from another seed. In rev-vdW-DF2 its top was over 0.1 eV lower (about 14% of a typical barrier) in 24, and that much higher in 11. Only 10 of the lower ones were converged saddles that lead to the products, and those were at most 0.5 eV lower.", "As a test of the program alone, VASP made r²SCAN+rVV10 single points on the same structures for 1099 steps of smaller fragments without spin. Its barriers differed from our DFT code's by a mean 0.004 eV (0.6% of their mean size), and by at most 0.03."], "outcome": "In DFT a rough band between a minimum of the reactants and one of the products showed no saddle above both, so the top is the highest minimum on it.", "top_above_the_reactants_eV": {"rev-vdW-DF2": 0.0, "r²SCAN+rVV10": 0.0, "optB88-vdW": 0.0, "RPBE": 0.0, "range": "0.00 eV, of values near zero (0.00 eV without RPBE)"}, "reaction_energy_eV": {"rev-vdW-DF2": -0.63, "r²SCAN+rVV10": -0.69, "optB88-vdW": -0.63, "RPBE": -0.78, "range": "0.15 eV, 22% of their mean size (0.06 eV without RPBE)", "signs": "agree"}, "rates": {"about": "By transition-state theory, at kT/h over the highest in free energy of the top and the two sides, with no tunnelling, diffusion or count of equivalent paths. Where two fragments meet, a constant is per site, and is to be multiplied by both coverages. The adsorbate's atoms vibrate harmonically on a rigid slab, with imaginary modes and those under 50 cm⁻¹ raised to that, which understates the entropy of what is loosely bound.", "°C": [200, 300, 400], "forward": {"rev-vdW-DF2_zero_point_change_to_the_top_eV": 0.0, "rev-vdW-DF2_prefactor_over_the_top_at_300_°C_per_s": "1.2e+13", "log10_rate_constant_per_s": {"rev-vdW-DF2": [13.0, 13.1, 13.1], "r²SCAN+rVV10": [13.0, 13.1, 13.1], "optB88-vdW": [13.0, 13.1, 13.1], "RPBE": [13.0, 13.1, 13.1], "range": [0.0, 0.0, 0.0], "range_without_RPBE": [0.0, 0.0, 0.0]}}, "backward": {"rev-vdW-DF2_zero_point_change_to_the_top_eV": 0.0, "rev-vdW-DF2_prefactor_over_the_top_at_300_°C_per_s": "1.4e+13", "log10_rate_constant_per_s": {"rev-vdW-DF2": [6.4, 7.6, 8.5], "r²SCAN+rVV10": [5.7, 7.0, 8.0], "optB88-vdW": [6.3, 7.6, 8.5], "RPBE": [4.8, 6.3, 7.4], "range": [1.6, 1.3, 1.1], "range_without_RPBE": [0.7, 0.6, 0.5]}}}, "in_rev-vdW-DF2": {"apart": {"Ta(NH2)Cl3*": "Ta to 2 N and 4 Ta; Cl to 2 Ta; Cl to 1 Ta; N to 1 Ta", "Ta(NH2)Cl2*": "Ta to 2 N and 4 Ta; Cl to 1 Ta; N to 1 Ta", "Cl*": "Cl to 2 Ta"}, "along_the_path": {"before": {"eV_against_the_top_on_the_structures_mesh": 0.0, "parting_Ta1–Cl2_Å": 2.92, "bonded": "Ta to 2 N and 4 Ta; Cl to 2 Ta; Cl to 1 Ta; N to 1 Ta"}, "top": {"eV_against_the_top_on_the_structures_mesh": 0.0, "parting_Ta1–Cl2_Å": 2.92, "bonded": "Ta to 2 N and 4 Ta; Cl to 2 Ta; Cl to 1 Ta; N to 1 Ta"}, "after": {"eV_against_the_top_on_the_structures_mesh": -0.41, "parting_Ta1–Cl2_Å": 4.16, "bonded": "Ta to 2 N and 4 Ta; Cl to 2 Ta; Cl to 1 Ta; N to 1 Ta"}}, "at_the_top": {"bonds_to_the_slab_Å": {"Ta1–N(s)": [2.03, 2.19], "Ta1–Ta(s)": [2.97, 3.0, 3.08, 3.57], "Cl2–Ta(s)": [2.53, 2.76], "Cl3–Ta(s)": [2.7], "N5–Ta(s)": [2.17]}, "own_bonds_Å": {"Ta1–Cl2": 2.92, "Ta1–Cl3": 2.51, "Ta1–Cl4": 2.34, "Ta1–N5": 2.15, "N5–H6": 1.02, "N5–H7": 1.03}, "bader_charge_e": -0.46, "bader_charges_e": {"Ta1": 1.94, "Cl2": -0.66, "Cl3": -0.63, "Cl4": -0.59, "N5": -1.27, "H6": 0.38, "H7": 0.37}, "work_function_eV": {"clean": 4.28, "with_it": 4.58}, "d_band_centre_of_the_bonded_atoms_when_clean_eV": 0.92, "largest_move_of_a_slab_atom_Å": 0.16, "wavenumbers_cm-1": "53 61 79 89 118 135 146 152 164 207 227 255 340 421 506 628 732 798 1498 3332 3462", "structure_Å": "Ta1 0.00 0.00 1.17; Cl2 -2.65 1.22 1.18; Cl3 0.44 2.37 1.85; Cl4 -0.52 -0.97 3.24; N5 2.10 -0.12 1.63; H6 2.41 -1.03 1.97; H7 2.43 0.61 2.28; Ta(s) -1.67 0.35 -1.26; Ta(s) 0.31 -2.29 -0.87; Ta(s) 0.31 2.97 -0.78; N(s) 0.40 0.89 -0.79; Ta(s) 2.50 0.24 -0.47; N(s) -1.20 -1.26 0.13; Ta(s) -2.93 3.06 -0.52"}}, "notes": ["Another path has a saddle in rev-vdW-DF2, at +0.25 eV from this top."], "run_times": ["a search for a fragment's poses with the learned potential PET-MAD (103 atoms): 636 s on 16 vCPUs (Intel Xeon).", "a search for a step's saddles with the learned potential PET-MAD (103 atoms): 378 s on 16 vCPUs (AMD EPYC).", "rev-vdW-DF2 search for a saddle and its ends in our DFT code, with the learned potential PET-MAD choosing the steps (103 atoms): 1,427 s on 16 vCPUs (AMD EPYC).", "rev-vdW-DF2 relaxation of a slab in our DFT code (96 atoms): 72 s on 16 vCPUs (AMD EPYC).", "rev-vdW-DF2 single point on a slab in our DFT code, with a search for lower electronic states, 3 runs (96 to 103 atoms): 51 to 1,028 s each on 16 vCPUs (AMD EPYC, Intel Xeon).", "r²SCAN+rVV10 single point on a slab in our DFT code, with a search for lower electronic states, 2 runs (96 to 103 atoms): 514 to 1,173 s each on 16 vCPUs (Intel Xeon).", "optB88-vdW single point on a slab in our DFT code, with a search for lower electronic states, 2 runs (96 to 103 atoms): 78 to 96 s each on 16 vCPUs (AMD EPYC).", "RPBE single point on a slab in our DFT code, with a search for lower electronic states, 2 runs (96 to 103 atoms): 85 to 153 s each on 16 vCPUs (AMD EPYC, Intel Xeon).", "searches for saddles and their ends with a learned potential, and not DFT (103 atoms): 35 s on one shared H100.", "rev-vdW-DF2 force constants of an adsorbate by finite differences in our DFT code, 2 runs (103 atoms): 447 to 825 s each on 16 vCPUs (AMD EPYC)."]}